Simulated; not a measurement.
{"formula": "Zr6SnBi2", "space_group": "P-62m", "property": "surface energy and work function", "of": {"face": "(0 0 0 1)", "terminations": ["Zr3Sn, with Zr3Bi2 at 2.04 Å beneath it as cut", "Zr3Bi2, with Zr3Sn at 2.04 Å beneath it as cut"]}, "method": {"name": "r²SCAN on a slab", "program": "dft", "known_error": "In our r²SCAN tests, work functions were 0.2 eV too low on average and up to 0.7 (37 faces of 16 crystals), and five elements' mean surface energies within 21% of measurement; compounds' are untested."}, "notes": ["The surface stress is rough: in our test on one face of a metal, it went from 0.8 to 1.9 N/m with the mesh and the thickness.", "The cut breaks 17.2 Zr–Zr (3.39 to 3.41 Å), 11.5 Zr–Bi (3.13 Å) and 5.7 Zr–Sn (2.82 Å) bonds per nm², for the two new faces together.", "The slab's two sides differ, so its energy and stress are their means, and any pair of numbers is in the order of the terminations.", "The slab is bare and stoichiometric. A learned potential (PET-OMat) chose its cut and starting positions, from which r²SCAN relaxed it, with its middle held. A reconstruction may have been missed, and no other thickness was tried.", "The values leave out spin–orbit coupling."], "values": {"mean_surface_energy_J_per_m2": 1.55, "work_function_eV": [3.27, 3.65], "mean_tensile_surface_stress_averaged_over_directions_N_per_m": 1.3, "outer_atoms_move_out_from_slab_middle_A": [{"Zr": -0.3, "Sn": 0.34}, {"Zr": -0.05, "Bi": 0.12}]}, "structure": {"cell": {"a": 7.765, "c": 4.088}, "sites": [["Zr", "3f", 0.4008, 0, 0], ["Zr", "3g", 0.7494, 0, 0.5], ["Sn", "1a", 0, 0, 0], ["Bi", "2d", "1/3", "2/3", 0.5]], "relaxed_in": "r²SCAN", "starting_structure": "a calculated one from the Alexandria database", "slab": {"atoms": 27, "thickness_A": 12.3, "surface_cell": {"a": 7.76, "b": 7.76, "gamma": 120.0}}}, "ground_state": {"method": "r²SCAN", "program": "dft", "energy_above_hull_meV_per_atom": 9, "magnetic_order": "none"}, "run_times": {"this_property": ["The learned potential PET-OMat, first guess at the structure, which DFT may not use (9 atoms): 8 s on 4 vCPUs (AMD EPYC).", "The learned potential PET-OMat, screening and relaxations of candidate slabs, 3 runs (at most 112 atoms): from 25 s (1 face) to 3.5 min (10 faces) on 16 vCPUs, summing to 5.3 min.", "r²SCAN relaxation in a fixed cell, 3 runs (cell with vacuum): from 47 s (27 atoms, 25 k-points, 6 steps) to 62 s (27 atoms, 27 k-points, 7 steps) on 16 vCPUs (Intel Xeon), summing to 2.8 min.", "r²SCAN single point, 3 runs (cell with vacuum): from 22 s (27 atoms, 49 k-points) to 67 s (18 atoms, 98 k-points) on 16 vCPUs, summing to 2.1 min.", "r²SCAN single point, 3 runs (9 atoms): from 84 s (784 k-points) to 4.2 min (1,190 k-points) on 4 vCPUs (Intel Xeon), summing to 9.3 min.", "Together these used 3.4 vCPU-hours.", "These runs were for 3 cuts of its faces together."]}}